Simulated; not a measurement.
{"formula": "ZrRhSb", "space_group": "F-43m", "property": "point defect", "of": {"defect": "O on Sb's site"}, "method": {"name": "HSE06 supercell at one k-point, with the atoms held where r²SCAN left them after a search in PBEsol, and corrected for its size", "program": "VASP 6.6.1, with our DFT code for the band gap and the permittivities, and pydefect 0.10.1 for the correction"}, "notes": ["Only the nearest neighbours are listed, so longer bonds may be left out.", "The remaining notes are on the crystal's structure and ground state.", "The gap in r²SCAN is typically 20 to 30% too narrow, by our tests."], "caution": "Some of these results are doubtful; see the notes after them.", "structure": {"cell": {"a": 6.296}, "sites": [["Zr", "4a", 0, 0, 0], ["Rh", "4c", 0.25, 0.25, 0.25], ["Sb", "4b", 0.5, 0.5, 0.5]], "relaxed_in": "r²SCAN", "starting_structure": "a calculated one from the Materials Project"}, "values": {"host_band_gap_eV": 1.54, "stable_charges": [0, -1, -2, -3], "further_charges_may_be_stable": true, "transition_levels": [{"charges": "0/-1", "above_valence_band_eV": 0.69, "below_conduction_band_eV": 0.84}, {"charges": "-1/-2", "above_valence_band_eV": 0.95, "below_conduction_band_eV": 0.59}, {"charges": "-2/-3", "above_valence_band_eV": 1.22, "below_conduction_band_eV": 0.32}]}, "ground_state": {"method": "r²SCAN", "program": "our DFT code", "energy_above_hull_meV_per_atom": 0, "magnetic_order": "none"}, "notes_on_the_results": {"notes": ["Charges from +1 to −3 were calculated, in a supercell of 48 atoms whose images lie 10.9 Å apart. There, at one mean-value k-point, away from Γ, VASP relaxed 23 defect structures with PBEsol, and then, with r²SCAN, the best at each charge that the defect held. A relaxation stops, often at its first step in the second functional, once it is predicted to gain under 4 meV more in the first or 8 meV in the second, and that gain is counted. One that runs out of steps may have up to 50 meV left. The size correction (after Kumagai and Oba) uses a static permittivity of 22.", "VASP then ran HSE06 on five of the defect's structures and on the perfect cell, with the atoms held. Those are the states that were stable in r²SCAN or might become so, and the hybrid hasn't tested any other charge. The valence-band top is the perfect cell's highest level, moved by r²SCAN's step from its k-point to the true top, and the gap of 1.5 eV is HSE06's by our DFT code. These values leave out spin–orbit coupling, which narrows the ground state's gap by 0.05 eV.", "A charge of +1 isn't counted, since its last carriers may belong to the host, and stay near the defect only in so small a cell. But it may be a real state of the defect.", "As the Fermi level rises through the gap, the defect's charge seems to go from +1 to 0, then −1, then −2, then −3. (+1/0) isn't settled, and came out 0.04 eV above the valence-band top and 1.49 eV below the conduction-band bottom. (0/−1) lies 0.69 eV above the valence-band top and 0.84 eV below the conduction-band bottom. (−1/−2) lies 0.95 eV above the valence-band top and 0.59 eV below the conduction-band bottom. (−2/−3) lies 1.22 eV above the valence-band top and 0.32 eV below the conduction-band bottom.", "Counting from the valence-band top, the study from r²SCAN's energies, in the same gap, has (0/−1) at 0.72 eV; (−1/−2) at 0.94 eV; (−2/−3) at 1.20 eV.", "At a charge of +1, it has 3 Zr at 2.16 to 2.53 Å and 3 Rh at 2.61 to 2.91 Å, where Sb had 4 Rh at 2.73 Å and 6 Zr at 3.15 Å (of which 3 Zr are now 4.03 to 4.22 Å away and 1 Rh is now 4.15 Å away), and lies 1.3 Å off the site. At a charge of 0, with one unpaired electron and 70% of the atoms' spin on four Zr, it has 3 Zr at 2.12 to 3.17 Å and 1 Rh at 2.22 Å, where Sb had 4 Rh at 2.73 Å and 6 Zr at 3.15 Å (of which 3 Zr are now 3.76 to 4.33 Å away and 3 Rh are now 3.06 to 4.17 Å away), and lies 1.5 Å off the site. At a charge of −1, it has 3 Zr at 2.09 to 3.17 Å and 1 Rh at 2.21 Å, where Sb had 4 Rh at 2.73 Å and 6 Zr at 3.15 Å (of which 3 Zr are now 3.83 to 4.41 Å away and 3 Rh are now 3.11 to 4.27 Å away), and lies 1.6 Å off the site. At a charge of −2, with one unpaired electron, it has 3 Zr at 2.07 to 3.08 Å and 1 Rh at 2.20 Å, where Sb had 4 Rh at 2.73 Å and 6 Zr at 3.15 Å (of which 3 Zr are now 3.84 to 4.41 Å away and 3 Rh are now 3.15 to 4.29 Å away), and lies 1.6 Å off the site. At a charge of −3, it has 3 Zr at 2.06 to 2.99 Å and 1 Rh at 2.20 Å, where Sb had 4 Rh at 2.73 Å and 6 Zr at 3.15 Å (of which 3 Zr are now 3.85 to 4.42 Å away and 3 Rh are now 3.18 to 4.30 Å away), and lies 1.6 Å off the site.", "In r²SCAN another spin lay about as low at a charge of −1 and −3. The hybrid wasn't run with that spin, so such a charge may be more stable than it seems here."], "on_the_method": {"known_error": "Twenty donors' levels were 0.13 eV from measured ones on average, but the eight deeper than 0.1 eV were 0.3 off and the worst 1.2."}}, "run_times": {"this_property": ["Our DFT code, r²SCAN single point (3 atoms, 5×5×5 k-mesh): 5 s on 4 vCPUs (Intel Xeon).", "Our DFT code, HSE06 single point with band energies (3 atoms, 6×6×6 k-mesh, bands at 3 k-points): 20 s on 16 vCPUs (Intel Xeon).", "Our DFT code, r²SCAN single point with band energies (3 atoms, 7×7×7 k-mesh, bands at 4 k-points): 7 s on 4 vCPUs (Intel Xeon).", "Our DFT code, r²SCAN DFPT Γ-point phonons, permittivity and Born charges with their ground state (3 atoms, 6×6×6 k-mesh, further k-points of its own for the field's response): 19 s on 4 vCPUs (AMD EPYC).", "pydefect, finite-size charge corrections, 30 runs: 2 to 3 s each on 4 vCPUs (AMD EPYC), summing to 68 s.", "Its runs, timed or not, include those on the perfect crystal, and the semilocal search for the defect's structures."]}}